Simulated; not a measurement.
{"formula": "Rb5SiO4(OH)", "space_group": "C2/m", "property": "Bader charges", "method": {"name": "r²SCAN, with Bader's analysis of the density", "program": "our DFT code", "known_error": "In our tests on over 100 crystals, our DFT code's and VASP's mean charges of an element differed by 0.01 e in the median, and by about 0.3 e at most, in perchlorates, where our DFT code's match a calculation with all the electrons."}, "notes": ["Sites are numbered by element in the order of the structure's list, and are given only where an element's atoms differ by 0.05 e or more.", "A Bader charge is not an oxidation state: in a salt it's usually smaller, and in an alloy it also counts how the atoms share the space.", "Our own script averages the atoms' charges, and gives any maximum of the density on a bond between two like atoms of a non-metal or metalloid to those atoms.", "The remaining notes are on the crystal's structure and ground state.", "The gap in r²SCAN is typically 20 to 30% too narrow, by our tests."], "structure": {"cell": {"a": 7.381, "b": 10.773, "c": 11.957, "beta": 106.26}, "sites": [["Rb", "4g", 0, 0.1924, 0], ["Rb", "4i", 0.2311, 0, 0.4694], ["Rb", "4i", 0.2874, 0, 0.8969], ["Rb", "8j", 0.1526, 0.2598, 0.3017], ["H", "4h", 0, 0.2879, 0.5], ["Si", "4i", 0.3294, 0, 0.1957], ["O", "4h", 0, 0.1985, 0.5], ["O", "4i", 0.1084, 0, 0.2019], ["O", "4i", 0.4783, 0, 0.3276], ["O", "8j", 0.1303, 0.3753, 0.875]], "relaxed_in": "r²SCAN", "starting_structure": "a calculated one from the Materials Project"}, "values": {"mean_charges_e": {"Rb": 0.83, "H": 0.48, "Si": 3.26, "O": -1.58}, "charges_of_unlike_sites_e": {"O1": -1.32, "O2": -1.65, "O3": -1.65, "O4": -1.64}, "mean_basin_volumes_Å3": {"Rb": 25.2, "H": 3.6, "Si": 2.9, "O": 18.7}}, "ground_state": {"method": "r²SCAN", "program": "our DFT code", "energy_above_hull_meV_per_atom": 0, "magnetic_order": "none"}, "run_times": {"this_property": ["Our DFT code, r²SCAN single point with Bader charges (24 atoms, 96 k-points): 16 s on 16 vCPUs (AMD EPYC)."]}}